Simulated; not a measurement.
{"formula": "Na4OBr2", "space_group": "I4/mmm", "property": "Seebeck coefficient against doping and temperature", "of": {"carriers": "holes"}, "method": {"name": "Boltzmann equation at a constant relaxation time, on r²SCAN's bands with spin–orbit coupling", "program": "The DFT code and BoltzTraP2 26.3.1", "known_error": "In our only tests with gaps over 1 eV in r²SCAN, on three oxides and TiCoSb, whose gaps reach 2.2 eV, it fell short of all 14 measured coefficients, typically by a third."}, "notes": ["BoltzTraP2 interpolated the bands from 69 k-points that symmetry leaves distinct, and misses further points near the edges by about 1 meV.", "Each mass is that of one parabolic band with as many holes and the same conductivity or Seebeck coefficient.", "While one sign of carrier conducts, the coefficient depends on how the relaxation time changes with energy, and not on its length. The second set of values has scattering in proportion to the density of states, which in doped crystals missed measurements by more, nearly always falling short, and sometimes had the wrong sign.", "Doping only moves the Fermi level in the static crystal's bands, which is crude at 10²¹ per cm³. Phonon drag and polarons are left out, and whether the crystal can be so doped or so heated isn't calculated.", "The remaining notes are on the crystal's structure and ground state.", "The gap in r²SCAN is typically 20 to 30% too narrow, by our tests."], "caution": "Some of these results are doubtful; see the notes after them.", "values": {"net_doping_per_cm3": [1e+18, 1e+19, 1e+20, 1e+21], "seebeck_coefficient_microvolt_per_K": {"300 K": [787, 588, 391, 200], "600 K": [844, 646, 447, 248], "900 K": [868, 669, 471, 271]}, "seebeck_coefficient_with_scattering_by_density_of_states_microvolt_per_K": {"300 K": [713, 516, 323, 162], "600 K": [817, 618, 421, 228], "900 K": [848, 650, 451, 253]}, "seebeck_coefficient_by_axis_microvolt_per_K": {"a": {"300 K": [788, 589, 392, 201], "600 K": [843, 645, 446, 248], "900 K": [866, 668, 470, 270]}, "c": {"300 K": [727, 529, 336, 183], "600 K": [886, 688, 491, 303], "900 K": [929, 730, 532, 335]}}, "conductivity_over_relaxation_time_1e18_per_ohm_m_s": {"300 K": [0.0044, 0.044, 0.44, 4.3], "600 K": [0.0037, 0.037, 0.37, 3.6], "900 K": [0.0029, 0.029, 0.29, 2.8]}, "conductivity_over_relaxation_time_by_axis_1e18_per_ohm_m_s": {"a": {"300 K": [0.0065, 0.065, 0.65, 6.3], "600 K": [0.0054, 0.054, 0.54, 5.3], "900 K": [0.0043, 0.043, 0.43, 4.2]}, "c": {"300 K": [0.0002, 0.002, 0.019, 0.14], "600 K": [0.00016, 0.0016, 0.016, 0.15], "900 K": [0.00016, 0.0016, 0.016, 0.17]}}, "fermi_level_below_the_valence_band_top_eV": {"300 K": [-0.17, -0.11, -0.05, 0.02], "600 K": [-0.39, -0.27, -0.15, -0.03], "900 K": [-0.64, -0.46, -0.28, -0.1]}, "conductivity_mass_in_electron_masses": {"300 K": [6.4, 6.4, 6.4, 6.6], "600 K": [7.7, 7.7, 7.7, 7.9], "900 K": [9.6, 9.6, 9.6, 9.9]}, "seebeck_mass_in_electron_masses": {"300 K": [9.7, 9.7, 9.7, 9.6], "600 K": [7.5, 7.5, 7.5, 7.2], "900 K": [6.0, 6.0, 6.0, 5.8]}, "highest_power_factor_over_relaxation_time_1e10_W_per_m_K2_s": {"300 K": 17, "600 K": 22, "900 K": 21}, "doping_at_that_power_factor_per_cm3": {"300 K": 1e+21, "600 K": 1e+21, "900 K": 1e+21}, "seebeck_coefficient_at_that_power_factor_microvolt_per_K": {"300 K": 200, "600 K": 248, "900 K": 271}, "gap_of_these_bands_eV": 2.66}, "structure": {"cell": {"a": 4.484, "c": 14.853}, "sites": [["Na", "4c", 0, 0.5, 0], ["Na", "4e", 0, 0, 0.1521], ["O", "2a", 0, 0, 0], ["Br", "4e", 0, 0, 0.3495]], "relaxed_in": "r²SCAN", "starting_structure": "a measured one from the Crystallography Open Database"}, "ground_state": {"method": "r²SCAN", "program": "dft", "energy_above_hull_meV_per_atom": 1, "magnetic_order": "none"}, "notes_on_the_results": {"notes": ["The holes are so heavy that they may hop rather than move in bands, which the calculation assumes.", "The bands have a gap of 2.66 eV, against a gap of 2.68 eV without spin–orbit coupling.", "Within 0.3 eV of their top, the valence bands have maxima at Γ (one valley), at Γ (one valley, 0.03 eV lower), at the zone-boundary point k = (0.5, 0, 0.5) (2 valleys, 0.22 eV lower) and at a point near k = (0.21, 0.21, 0) (one valley, 0.27 eV lower). Here k is in the reciprocal axes of the conventional cell. Valleys with a barrier of under 15 meV between them count as one.", "The values without an axis are for grains of all orientations side by side. It can conduct under 5% as well along c as it does at best, so the coefficient there is of little use.", "The highest power factor is sought among the dopings of 10¹⁷ to 10²¹ per cm³ that give the coefficient the carriers' own sign, and leave the Fermi level within 0.5 eV of the gap. At 300, 600 and 900 K it is still rising at one of those limits."]}, "run_times": {"this_property": ["r²SCAN+SOC single point with band energies, 2 runs (7 atoms, 75 k-points): 4 s (bands at 47 k-points) and 8 s (bands at 30 k-points) on 16 vCPUs.", "r²SCAN+SOC single point with band energies (7 atoms, 75 k-points, bands at 16 k-points): 12 s on 4 vCPUs (Intel Xeon).", "BoltzTraP2, band interpolation and Boltzmann transport (7 atoms, 4 bands, 69 irreducible k-points): 4 s on 4 vCPUs (AMD EPYC).", "BoltzTraP2, band interpolation and search for valleys (7 atoms, 4 bands, 69 irreducible k-points): 3 s on 4 vCPUs (AMD EPYC).", "Together these used 4.5 vCPU-minutes."]}}